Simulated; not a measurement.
{"formula": "La2TiZnAs2O2", "space_group": "P-4m2", "property": "orbital make-up of the electronic states", "method": {"name": "r²SCAN, with Löwdin's projections of the states", "program": "our DFT code", "known_error": "In our tests on 61 crystals, our DFT code and VASP agreed within 0.05 eV on a centre and 1 point on a share nine times in ten, but another choice of orbitals often changes a share by 10 to 60% of itself, and typically moves a centre by 0.1 eV, or by 0.3 for an early metal's d and 0.7 for a metal's p."}, "notes": ["Our DFT code projects the states on free atoms' orbitals, made orthogonal by Löwdin's method, and our own script averages over energy, so counts and shares are approximate.", "A shell's centre is the mean energy of the middle 80% of its filled states, over all its element's atoms, and its marks are the means around their 10% and 90% points. Its count includes its share of the bonds, so a formally empty shell has one too.", "What a shell has below the lowest energy that is counted, as in the 2s bands of N, O and F, is left out, so its count can be short.", "In our tests against measurement (in arXiv:1505.05245 and arXiv:2007.11150), r²SCAN put the d states of Zn and Cd 1.6 to 3.2 eV too high.", "Energies are from the Fermi level, and states are counted down to −12 eV, or −17 for Zn 3d and As 4s. A shell may have gaps between its marks, so its centre is a mean and needn't be a level. Weight in a distant band can pull a mark far out, and the centre too.", "Densities of states are of both spins, and are converged to about 5%, except beside narrow peaks and in dips. Those at the Fermi level are averaged over about 0.1 eV, so beside a steep edge they take in its tail.", "The rest of the states lies in shells that aren't named, such as most elements' outer s, or in no orbital, as between the atoms. Most metals' empty p shells aren't projected on, so their neighbours' counts and shares take in part of that weight.", "The d shell of La is wide enough to take in part of the neighbours' states, so its weight in the filled states and at the Fermi level can be too high.", "The f shell of La is empty in the free atom, so its count is mixed in from other states, and its weight in the filled states and at the Fermi level depends much on the projection."], "caution": "The crystal's structure or ground state is in some doubt; see the notes after the results.", "structure": {"cell": {"a": 4.093, "c": 9.235}, "sites": [["La", "2g", 0, 0.5, 0.3687], ["Ti", "1a", 0, 0, 0], ["Zn", "1b", 0.5, 0.5, 0], ["As", "2g", 0, 0.5, 0.832], ["O", "1c", 0.5, 0.5, 0.5], ["O", "1d", 0, 0, 0.5]], "relaxed_in": "r²SCAN", "starting_structure": "a calculated one from the Open Quantum Materials Database"}, "values": {"filled_shells": {"La 5d": {"electrons_per_atom": 1.4, "centre_eV": -4.76, "lower_mark_eV": -6.5, "upper_mark_eV": -1.9}, "La 4f": {"electrons_per_atom": 0.2, "centre_eV": -4.03, "lower_mark_eV": -5.3, "upper_mark_eV": -1.6}, "Ti 3d": {"electrons_per_atom": 3.0, "centre_eV": -2.08, "lower_mark_eV": -5.4, "upper_mark_eV": -0.2}, "Zn 3d": {"electrons_per_atom": 10.0, "centre_eV": -8.3, "lower_mark_eV": -8.4, "upper_mark_eV": -8.1}, "As 4s": {"electrons_per_atom": 1.6, "centre_eV": -11.88, "lower_mark_eV": -12.5, "upper_mark_eV": -8.7}, "As 4p": {"electrons_per_atom": 4.1, "centre_eV": -3.61, "lower_mark_eV": -5.9, "upper_mark_eV": -2.6}, "O 2p": {"electrons_per_atom": 4.7, "centre_eV": -4.72, "lower_mark_eV": -5.4, "upper_mark_eV": -3.7}}, "states_at_the_fermi_level_per_eV_per_atom": 0.48, "mean_states_per_eV_per_atom_in_ranges_from_the_fermi_level": {"−1.5 to 0 eV": 0.17, "−0.3 to 0 eV": 0.34, "0 to 0.3 eV": 0.53, "0 to 1.5 eV": 0.56}, "shares_at_the_fermi_level_percent": {"Ti 3d": 58, "As 4p": 13, "La 5d": 12, "La 4f": 4, "O 2p": 2, "Zn 3d": 1, "the rest": 11}, "states_at_the_fermi_level_per_eV_per_atom_of_its_element": {"La 5d": 0.24, "La 4f": 0.07, "Ti 3d": 2.24, "Zn 3d": 0.02, "As 4s": 0.003, "As 4p": 0.25, "O 2p": 0.032}}, "ground_state": {"method": "r²SCAN", "program": "our DFT code", "energy_above_hull_meV_per_atom": 94, "magnetic_order": "antiferromagnetic"}, "notes_on_the_results": {"notes": ["Within 1.5 eV of the Fermi level the density of states, per eV and atom and averaged over about 0.1 eV, is highest (0.75) at +0.95 eV. Unaveraged, it is under 0.002, as in a gap or a very light band, from about −2.23 to −0.88 eV.", "The remaining notes are on the crystal's structure and ground state.", "DFT often gives a metal weak moments that the real one lacks, so this one's may not be real.", "In its magnetic order, a distortion shifts atoms by up to 0.01 Å, which is averaged out in the structure that is given."]}, "run_times": {"this_property": ["Our DFT code, r²SCAN single point with density of states (16 atoms, 225 k-points, 1,296-point k-mesh for the density of states, spin-polarised): 2.1 min on 16 vCPUs (AMD EPYC)."]}}